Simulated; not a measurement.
{"formula": "La4MgSi3O13", "space_group": "P6_3", "property": "refractive index and optical absorption", "method": {"name": "r²SCAN by independent particles, moved to HSE06's gap, without excitons, local fields, phonons or spin–orbit coupling", "program": "dft", "known_error": "In our tests on 54 crystals with direct gaps over 1.2 eV, it missed the refractive index measured below the gap by 3% on average, while Abbe numbers were about a quarter too high, and absorption near the edge was often only half the measured."}, "notes": ["r²SCAN misplaces the f levels of La, so the transitions from or to them are unreliable.", "The onsets share the error of HSE06's gap. In our tests on 19 crystals other than halides to which it gave over 6 eV, HSE06 missed the measured gap, mostly an edge of absorption, by 0.65 eV on average, and was usually too narrow.", "The remaining notes are on the crystal's structure and ground state.", "The gap in r²SCAN is typically 20 to 30% too narrow, by our tests."], "values": {"refractive_index_at_long_wavelengths": 1.84, "electronic_permittivity": 3.38, "refractive_index_at_589_nm": 1.86, "refractive_index_at_589_nm_by_polarisation": {"across c": 1.87, "along c": 1.85}, "birefringence_at_long_wavelengths": 0.021, "birefringence_at_589_nm": 0.022, "abbe_number": 53, "onset_of_direct_absorption_at_1_per_μm_eV": 6.64, "onset_above_band_gap_eV": 0.3, "onset_of_direct_absorption_at_10_per_μm_eV": 6.81, "direct_absorption_at_589_nm_per_μm": 0, "efficiency_of_an_ideal_solar_cell_0.5_μm_thick_by_direct_absorption_percent": 0.0}, "structure": {"cell": {"a": 9.561, "c": 6.989}, "sites": [["La", "2b", "1/3", "2/3", 0], ["La", "6c", 0.015, 0.244, 0.2535], ["Mg", "2b", "1/3", "2/3", 0.4952], ["Si", "6c", 0.0284, 0.4059, 0.7567], ["O", "2a", 0, 0, 0.3274], ["O", "6c", 0.0488, 0.2926, 0.5963], ["O", "6c", 0.1117, 0.38, 0.948], ["O", "6c", 0.1349, 0.5971, 0.707], ["O", "6c", 0.1631, 0.6615, 0.2866]], "relaxed_in": "r²SCAN", "starting_structure": "a guess, made by putting other elements into another crystal's structure, and relaxing or resizing it with learned potentials"}, "ground_state": {"method": "r²SCAN", "program": "dft", "energy_above_hull_meV_per_atom": 0, "magnetic_order": "none"}, "notes_on_the_results": {"notes": ["Every transition is moved up by 1.12 eV, which makes the least direct gap 6.36 eV, as in HSE06. That is also its band gap, to within 0.02 eV.", "The transition across r²SCAN's least direct gap, at Γ, is weak: its Kane energy 2|p|²/m is 0.17 eV, as a mean over polarisations (0.00 across c and 0.50 along c). The first transition at that point whose mean Kane energy is 1 eV or more lies 0.74 eV higher.", "Some polarisation reaches 1 per μm at 6.46 eV, and at 6.68 eV all of them do, a spread of 0.22 eV. By axis, it is first reached at 6.68 eV across c and 6.46 eV along c.", "Up to 13 eV, the mean ε₂, smoothed by 0.1 eV, has peaks of 2.7 at 7.4 eV and 5.2 at 10.0 eV."]}, "run_times": {"this_property": ["HSE06 single point with band energies (42 atoms, 12 k-points, bands at 4 k-points): 69 s on 16 vCPUs (AMD EPYC).", "r²SCAN single point with independent-particle optics (42 atoms, 36 k-points, 361 bands, k·p interpolation between the k-points): 4.0 min on 4 vCPUs (AMD EPYC).", "r²SCAN single point with independent-particle optics (42 atoms, 36 k-points, 1 k-point for the optics, 173 empty bands): 1.8 min on 4 vCPUs (AMD EPYC).", "Together these used 41 vCPU-minutes."]}}